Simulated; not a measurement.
{"formula": "Ba8Si", "space_group": "I4/mmm", "property": "magnetic moments under pressure", "method": {"name": "r²SCAN, from cells of slightly less and more volume with the shape and atoms relaxed, at 0 K", "program": "dft", "known_error": "In our tests of r²SCAN on three strongly magnetic metals, the net moment's fall with pressure was within 12% of the measured one in two of them, but three times too small in YFe₂, and in 29 crystals whose d ln m/d ln V was 1 or more, another meta-GGA found no magnetic order in half, and typically differed by a factor of two in the rest."}, "caution": "The crystal's structure or ground state is in some doubt; see the notes after the results.", "structure": {"cell": {"a": 14.813, "c": 4.681}, "sites": [["Ba", "8h", 0.3733, 0.3733, 0], ["Ba", "8i", 0.336, 0, 0], ["Si", "2a", 0, 0, 0]], "relaxed_in": "r²SCAN", "starting_structure": "a calculated one from the Alexandria database"}, "values": {"hydrostatic_bulk_modulus_GPa": 7.7}, "ground_state": {"method": "r²SCAN", "program": "dft", "energy_above_hull_meV_per_atom": 112, "magnetic_order": "antiferromagnetic"}, "notes_on_the_results": {"notes": ["With 2% less and more volume (steps of 0.02 in ln V), and the shape and atoms relaxed, in the same magnetic order, the pressure changes by +0.16 and −0.15 GPa, which is a bulk modulus of 7.7 GPa. Each 1% of volume changes a by 0.50% and c by 0.00%.", "The integral of the spin density's size, which is 0.40 μB per atom, changes by −1.23% when squeezed and by +0.92% when stretched, so d ln m/d ln V is 0.54.", "The remaining notes are on the crystal's structure and ground state.", "Only some starts reach its moments, and DFT often gives such a metal moments that the real one lacks, so this one's may not be real."]}, "run_times": {"this_property": ["r²SCAN relaxation in a fixed cell, 5 runs (9 atoms, 192 k-points, spin-polarised): from 28 s (2 steps) to 1.8 min (4 steps) on 16 vCPUs, summing to 5.4 min."]}}